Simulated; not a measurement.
{"series": "A molecule breaks one of a surface atom's bonds (the etchant: HCl; the proton's relay: none; the surface: Si(100)-(2×1), with one H on each dimer atom; the site: 1; the atom's end groups: Cl; the atom's bonds to the solid: 3; the kind of bond: one to the solid)", "what_changes": "the bond", "about": "These values are gathered from the members' own records, and the series may have further members that aren't given here. A pair of members is compared in the methods that have both. The methods disagree on it if two put it in opposite orders, each by more than any stated margin, and it's otherwise too close to tell if one is within that margin. Signs are counted likewise. A percentage is null where the mean size is within the margin. Agreement between methods doesn't show that they're right.", "quantities": [{"quantity": "the reaction energy, in eV", "methods_and_checks": ["Plane-wave PAW DFT on slabs in the DFT code, with no zero-point terms. A learned potential proposed the structures, r²SCAN+rVV10 converged them, and any other method is a single point on those. Where 17 saddles from the same search were set against experiments, mostly for small molecules on silicon and metals, r²SCAN+rVV10's energy from the gas was off by 0.38 eV on average (70% of their mean size), and too low in 16. Against seven measured activation energies of eliminations from silanes, halodisilanes and germanes in the gas, r²SCAN+rVV10 with zero-point terms was off by 0.18 eV on average (8%), and missed our mark on the changes between like reactions (0.28 eV off, or about 100% of their mean size). On those molecules ωB97M-V (7%) and CCSD(T) (5%) met our marks. The highest step of one atom's removal didn't predict the measured activation energies of eight whole etches of Si and SiO₂, and missed our mark. Three of those, all by halogens or their atoms, had a stage for which no path to a stable product was found, and the other five were off by 0.8 eV on average (about 80%). RPBE has no dispersion term, so can put a state that dispersion binds, as it does a large adsorbed molecule, far too high. The methods' agreement is therefore also counted without it."], "members": [{"member": "to *Si (a back bond)", "note": "Its own record lists a doubt.", "r²SCAN+rVV10": -0.14, "HSE06-D3(BJ)": -0.08, "rev-vdW-DF2": -0.11, "RPBE": 0.42, "ωB97M-V": -0.21}, {"member": "to *SiH (a dimer bond)", "note": "Its own record lists a doubt.", "r²SCAN+rVV10": -0.76, "HSE06-D3(BJ)": -0.76, "rev-vdW-DF2": -0.69, "RPBE": 0.04, "ωB97M-V": -0.9}], "agreement": {"margin": 0.03, "all methods but RPBE": {"on_each_member's_sign": {"agree": 2, "disagree": 0}, "on_each_pair's_order": {"agree": 1, "disagree": 0}}, "all methods": {"on_each_member's_sign": {"agree": 0, "disagree": 2}, "on_each_pair's_order": {"agree": 1, "disagree": 0}}, "HSE06-D3(BJ) against r²SCAN+rVV10": {"on_each_member's_sign": {"agree": 2, "disagree": 0}, "on_each_pair's_order": {"agree": 1, "disagree": 0}, "mean_difference": 0.03, "mean_absolute_difference_as_percent_of_the_mean_size": 6.7, "mean_absolute_difference_in_changes_between_members_as_percent_of_their_mean_size": 9.7}, "rev-vdW-DF2 against r²SCAN+rVV10": {"on_each_member's_sign": {"agree": 2, "disagree": 0}, "on_each_pair's_order": {"agree": 1, "disagree": 0}, "mean_difference": 0.05, "mean_absolute_difference_as_percent_of_the_mean_size": 11.1, "mean_absolute_difference_in_changes_between_members_as_percent_of_their_mean_size": 6.5}, "ωB97M-V against r²SCAN+rVV10": {"on_each_member's_sign": {"agree": 2, "disagree": 0}, "on_each_pair's_order": {"agree": 1, "disagree": 0}, "mean_difference": -0.105, "mean_absolute_difference_as_percent_of_the_mean_size": 23.3, "mean_absolute_difference_in_changes_between_members_as_percent_of_their_mean_size": 11.3}, "RPBE against r²SCAN+rVV10": {"on_each_member's_sign": {"agree": 0, "disagree": 2}, "on_each_pair's_order": {"agree": 1, "disagree": 0}, "mean_difference": 0.68, "mean_absolute_difference_as_percent_of_the_mean_size": 151.1, "mean_absolute_difference_in_changes_between_members_as_percent_of_their_mean_size": 38.7}}}]}